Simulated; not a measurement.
{"formula": "Bi12SiO20", "space_group": "I23", "property": "second-order optical susceptibility", "method": {"name": "r²SCAN perturbation theory to third order, for the electrons at low frequency with the ions held", "program": "The DFT code, with our own scripts for the figures over directions", "known_error": "In our tests on 17 crystals with gaps over 1.5 eV in r²SCAN, a main entry was typically 15% from the one measured with infrared light and at worst 3 times it, in NaNO₂, and small entries were far rougher."}, "notes": ["The response has local fields but no excitons, and keeps r²SCAN's own gap, which is about 2.9 eV on its k-mesh, though a mesh can miss the band edges.", "d is half of χ⁽²⁾, in Voigt's notation with x, y and z along a, b and c. Symmetry, and Kleinman's at low frequency, gives the entries that aren't listed, and all change sign in the inverted crystal.", "A powder's d is Kurtz and Perry's root mean square over orientations, which ignores phase matching. The largest d is a size, without its sign.", "A direction in square brackets is a lattice vector's.", "The tests that give the known error had no compound of Bi.", "The values leave out spin–orbit coupling.", "The remaining notes are on the crystal's structure and ground state.", "With spin–orbit coupling a gap in r²SCAN is usually too narrow, so it needn't be nearer the real one than the gap without."], "caution": "The crystal's structure or ground state is in some doubt; see the notes after the results.", "values": {"powder_d_pm_per_V": 4.09, "largest_d_with_pump_and_harmonic_polarised_alike_pm_per_V": 5.58, "light_polarised_for_that_d": "along [111]", "d_pm_per_V": {"d14": -4.83}, "refractive_index": 2.376, "miller_ratio_pm_per_V": 0.041}, "measured": ["Measured: refractive index 2.54.", "Measured: refractive index 2.54 (single crystal, at 633 nm)."], "structure": {"cell": {"a": 10.147}, "sites": [["Bi", "24f", 0.0162, 0.1759, 0.3178], ["Si", "2a", 0, 0, 0], ["O", "8c", 0.1972, 0.1972, 0.1972], ["O", "8c", 0.4061, 0.4061, 0.4061], ["O", "24f", 0.0136, 0.3667, 0.7503]], "relaxed_in": "r²SCAN", "starting_structure": "a measured one from the Crystallography Open Database"}, "ground_state": {"method": "r²SCAN", "program": "dft", "energy_above_hull_meV_per_atom": 0, "magnetic_order": "none"}, "notes_on_the_results": {"notes": ["Miller's ratio is the powder's d over the cube of the mean linear susceptibility. The run bounds its own numerical error at 0.06 pm/V in an entry of d.", "The remaining notes are on the crystal's structure and ground state.", "The ground state's band edges weren't searched for again with spin–orbit coupling, so its gap with that may be too wide.", "Without spin–orbit coupling, a wide gap in r²SCAN of an oxide of Bi is typically within about 10% of the measured edge of absorption."]}, "run_times": {"this_property": ["r²SCAN DFPT Raman tensors and χ⁽²⁾ with their ground state (33 atoms, 2×2×2 k-mesh, 4×4×4 k-mesh for the field's response in a reduced basis): 22 min on 16 vCPUs (AMD EPYC)."]}}